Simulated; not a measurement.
{"formula": "Zr3V2Ga3", "space_group": "P6_3/mcm", "property": "magnetic moments under pressure", "method": {"name": "r²SCAN, from cells of slightly less and more volume with the shape and atoms relaxed, at 0 K", "program": "dft", "known_error": "In our tests of r²SCAN on three strongly magnetic metals, the net moment's fall with pressure was within 12% of the measured one in two of them, but three times too small in YFe₂, and in 29 crystals whose d ln m/d ln V was 1 or more, another meta-GGA found no magnetic order in half, and typically differed by a factor of two in the rest."}, "notes": ["The remaining notes are on the crystal's structure and ground state.", "r²SCAN can give a metal moments that are too large, or that the real one lacks, and can choose the wrong order."], "caution": "The crystal's structure or ground state is in some doubt; see the notes after the results.", "structure": {"cell": {"a": 7.868, "c": 5.329}, "sites": [["Zr", "6g", 0.2475, 0, 0.25], ["V", "4d", "1/3", "2/3", 0], ["Ga", "6g", 0.599, 0, 0.25]], "relaxed_in": "r²SCAN", "starting_structure": "a guess, made by putting other elements into a known structure and scaling its cell"}, "values": {"log_moment_slope_with_log_volume": 2.38, "hydrostatic_bulk_modulus_GPa": 113}, "ground_state": {"method": "r²SCAN", "program": "dft", "energy_above_hull_meV_per_atom": 27, "magnetic_order": "antiferromagnetic"}, "notes_on_the_results": {"notes": ["With 2% less and more volume (steps of 0.02 in ln V), and the shape and atoms relaxed, in the same magnetic order, the pressure changes by +2.34 and −2.17 GPa, which is a bulk modulus of 113 GPa. Each 1% of volume changes a by 0.29% and c by 0.43%.", "The integral of the spin density's size, which is 0.58 μB per atom, changes by −4.94% when squeezed and by +4.59% when stretched, so d ln m/d ln V is 2.38.", "The remaining notes are on the crystal's structure and ground state.", "In its magnetic order, a distortion shifts atoms by up to 0.03 Å, which is averaged out in the structure that is given."]}, "run_times": {"this_property": ["r²SCAN relaxation in a fixed cell, 8 runs (32 atoms, 168 k-points, spin-polarised): from 2.2 min (4 steps) to 6.5 min (5 steps) on 16 vCPUs (Intel Xeon), summing to 30 min."]}}